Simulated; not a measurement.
{"material": "HfS₃ on GaSe", "family": "stacked monolayers of unlike semiconductors", "design": {"first": "GaSe", "second": "HfS3"}, "method": "VASP, version 6.6.1. Each free sheet is relaxed in r²SCAN+rVV10 within its structure type, after a rough relaxation in PBEsol. Its band edges against the vacuum are HSE06's, plus the shift that spin–orbit coupling gives them in r²SCAN. A common cell of the two, strained by up to about 3% and relaxed in r²SCAN+rVV10, gives the binding energy, the spacing, and the dipole that joining makes, which is added to the free sheets' offsets.", "check_against_measurements": {"summary": "No barrier for electrons was scored against a measurement in this family. Five between dichalcogenides of Mo, W or Pt were missed by 0.07 eV on average (Baranowski 2017, Li 2021, Catanzaro 2023, Zhao 2024, Zhang 2025). The one that was found for another sheet, from MoS₂ into BN, is converted from two measurements for holes that disagree (Xing 2020, Huberich 2026), and the calculation is 1.3 eV under their mean. The barrier for holes failed its check, mostly through doubtful measurements that it missed by up to 2.8 eV, as from WSe₂ into SnS₂ (Zribi 2019). It was 0.4 to 0.5 eV too small into BN from three dichalcogenides (Ulstrup 2019, Sushko 2020, Magorrian 2022), and 0.4 too large from MoSe₂ into PbI₂ (Xiao 2020). From WS₂ into GaS it is 0.97 eV, against 0.58 for stoichiometric GaS and 0.92 for a sulphur-poor film (Lu 2021). The least change below is a guess from those misses. No binding energy was checked.", "properties": {"barrier for electrons": {"bar": "unchecked", "least_change_taken_as_resolved": "0.6 eV"}}, "failed": {"barrier for holes": "an error in a change of 1.12 eV, against a bar of 0.35 and 1.07 for predicting no change, mostly through three doubtful measurements among nine"}}, "no_result": "The search for the sheets' spacing did not settle.", "run_times": ["r²SCAN+rVV10 relaxation of a free sheet in VASP, on 9×9 k-points (4 atoms): 320 s on 16 vCPUs (AMD EPYC).", "r²SCAN and HSE06 bands of a free sheet in VASP, on 12×12 k-points (4 atoms): 232 s on 16 vCPUs (AMD EPYC).", "r²SCAN bands of a free sheet with spin–orbit coupling in VASP, on 24×24 k-points (4 atoms): 278 s on 16 vCPUs (AMD EPYC).", "r²SCAN+rVV10 relaxation of a free sheet in VASP, on 9×6 k-points (8 atoms): 1,474 s on 16 vCPUs (AMD EPYC).", "r²SCAN and HSE06 bands of a free sheet in VASP, on 14×10 k-points (8 atoms): 429 s on 60 vCPUs (Intel Xeon).", "r²SCAN bands of a free sheet with spin–orbit coupling in VASP, on 14×10 k-points (8 atoms): 334 s on 60 vCPUs (AMD EPYC).", "a step, with no result: 14,439 s on 60 vCPUs (AMD EPYC)."]}